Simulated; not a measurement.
{"formula": "C2H20GaNO14S2", "space_group": "P2_1", "property": "Bader charges", "method": {"name": "r²SCAN+rVV10, with Bader's analysis of the density", "program": "our DFT code", "known_error": "In our tests on over 100 crystals, our DFT code's and VASP's mean charges of an element differed by 0.01 e in the median, and by about 0.3 e at most, in perchlorates, where our DFT code's match a calculation with all the electrons."}, "notes": ["Sites are numbered by element in the order of the structure's list, and are given only where an element's atoms differ by 0.05 e or more.", "A Bader charge is not an oxidation state: in a salt it's usually smaller, and in an alloy it also counts how the atoms share the space.", "Our own script averages the atoms' charges, and gives any maximum of the density on a bond between two like atoms of a non-metal or metalloid to those atoms.", "The remaining notes are on the crystal's structure and ground state.", "In a crystal of molecules, the gap in r²SCAN+rVV10 was typically 35 to 45% narrower than by G₀W₀ in our tests."], "values": {"mean_charges_e": {"N": -1.1, "H": 0.47, "Ga": 2.11, "C": 0.26, "O": -1.36, "S": 4.07}, "charges_of_unlike_sites_e": {"H1": 0.67, "H2": 0.65, "H3": 0.07, "H4": 0.67, "H5": 0.48, "H6": 0.09, "H7": 0.67, "H8": 0.66, "H9": 0.66, "H10": 0.5, "H11": 0.09, "H12": 0.67, "H13": 0.1, "H14": 0.66, "H15": 0.66, "H16": 0.66, "H17": 0.66, "H18": 0.06, "H19": 0.09, "H20": 0.67, "O1": -1.42, "O2": -1.28, "O3": -1.3, "O4": -1.42, "O5": -1.42, "O6": -1.42, "O7": -1.29, "O8": -1.29, "O9": -1.42, "O10": -1.42, "O11": -1.41, "O12": -1.3, "O13": -1.42, "O14": -1.28}, "mean_basin_volumes_Å3": {"N": 10.6, "H": 3.0, "Ga": 6.8, "C": 9.8, "O": 16.8, "S": 3.6}}, "structure": {"cell": {"a": 6.13, "b": 10.776, "c": 10.986, "beta": 104.4}, "sites": [["N", "2a", 0.2194, -0.0036, 0.2107], ["H", "2a", -0.007, 0.1215, 0.828], ["H", "2a", 0.0702, 0.4851, 0.1417], ["H", "2a", 0.0169, 0.5315, 0.6838], ["H", "2a", 0.0669, 0.8235, 0.5617], ["H", "2a", 0.0986, 0.9808, 0.1285], ["H", "2a", 0.0632, 0.8716, 0.3089], ["H", "2a", 0.1022, 0.4447, 0.444], ["H", "2a", 0.1148, 0.1565, 0.6002], ["H", "2a", 0.1056, 0.7833, 0.8454], ["H", "2a", 0.2563, 0.0894, 0.2131], ["H", "2a", 0.2516, -0.0209, 0.4042], ["H", "2a", 0.3879, 0.1671, 0.6388], ["H", "2a", 0.3796, 0.8267, 0.1977], ["H", "2a", 0.3982, 0.5056, 0.0655], ["H", "2a", 0.3789, 0.7911, 0.8904], ["H", "2a", 0.4313, 0.4586, 0.3717], ["H", "2a", 0.4332, 0.1241, 0.9334], ["H", "2a", 0.4899, 0.9561, 0.1317], ["H", "2a", 0.4532, 0.4388, 0.701], ["H", "2a", 0.5118, 0.8234, 0.6729], ["Ga", "2a", 0.2501, 0.9751, 0.7436], ["C", "2a", 0.1211, 0.9672, 0.318], ["C", "2a", 0.4252, 0.9239, 0.2098], ["O", "2a", -0.002, 0.2535, 0.8922], ["O", "2a", -0.0162, 0.0342, 0.7957], ["O", "2a", 0.0523, 0.9107, 0.589], ["O", "2a", 0.1183, 0.2406, 0.1203], ["O", "2a", 0.1066, 0.6868, 0.5119], ["O", "2a", 0.1526, 0.433, 0.0125], ["O", "2a", 0.2524, 0.1391, 0.6685], ["O", "2a", 0.245, 0.812, 0.8218], ["O", "2a", 0.3431, 0.5125, 0.4909], ["O", "2a", 0.3956, 0.2581, -0.0016], ["O", "2a", 0.4043, 0.713, 0.4045], ["O", "2a", 0.4475, 0.0387, 0.9024], ["O", "2a", 0.4967, 0.6811, 0.6309], ["O", "2a", 0.483, 0.414, 0.3046], ["S", "2a", 0.1648, 0.294, 0.0055], ["S", "2a", 0.3406, 0.6499, 0.5095]], "relaxed_in": "r²SCAN+rVV10", "starting_structure": "a calculated one from the Materials Project"}, "ground_state": {"method": "r²SCAN+rVV10", "program": "our DFT code", "energy_above_hull_meV_per_atom": 52, "magnetic_order": "none"}, "notes_on_the_results": {"notes": ["The basins leave out 3% of the cell, where the density is under 0.001 electrons per bohr³."]}, "run_times": {"this_property": ["Our DFT code, r²SCAN+rVV10 single point with Bader charges (80 atoms, 60 k-points): 89 s on 16 vCPUs (Intel Xeon)."]}}